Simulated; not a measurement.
{"formula": "ZnSe", "space_group": "R3m", "property": "spin–orbit splittings at the band edges", "method": {"name": "r²SCAN with spin–orbit coupling", "program": "dft", "known_error": "In our tests on 11 semiconductors with no atom heavier than tellurium, r²SCAN's split-off energies were typically 5% under the measured ones (in Carrier and Wei, arXiv:cond-mat/0403409), while its gaps are usually too narrow, and its spin splittings have had only one test against measurement (Sakano et al., arXiv:1205.3005)."}, "notes": ["The bands, and so the gap, were made self-consistent with spin–orbit coupling, with no atom moved.", "The remaining notes are on the crystal's structure and ground state.", "The gap in r²SCAN is typically 20 to 30% too narrow, by our tests."], "structure": {"cell": {"a": 4.002, "c": 29.531}, "sites": [["Zn", "3a", 0, 0, 0], ["Zn", "3a", 0, 0, 0.2224], ["Zn", "3a", 0, 0, 0.4446], ["Se", "3a", 0, 0, 0.0833], ["Se", "3a", 0, 0, 0.3054], ["Se", "3a", 0, 0, 0.5279]], "relaxed_in": "r²SCAN", "starting_structure": "a calculated one from the Alexandria database"}, "values": {"r²SCAN_gap_without_the_coupling_eV": 1.9, "r²SCAN_gap_with_the_coupling_eV": 1.78, "valence_top_at": "Γ", "conduction_bottom_at": "Γ", "valence_split_off_energy_eV": 0.37, "valence_spin_splitting_meV": 0, "valence_spin_splitting_coefficient_α_eV_Å": "under 0.05", "conduction_spin_splitting_meV": 0, "conduction_spin_splitting_coefficient_α_eV_Å": "under 0.05"}, "measured": ["Measured on ZnSe (F-43m): band gap 2.67 eV (300 K, direct).", "Measured on ZnSe (cubic, F-43m): band gap 2.8 eV.", "Measured on ZnSe (F-43m): band gap 2.7 eV (bulk)."], "ground_state": {"method": "r²SCAN", "program": "dft", "energy_above_hull_meV_per_atom": 0, "magnetic_order": "none"}, "notes_on_the_results": {"notes": ["Without the coupling, the valence edge at Γ has three levels within 63 meV. With it, the second pair of levels there lies 40 meV lower than the first, and the third 397 meV lower. That fits one threefold level which the crystal field has split, with a split-off energy of 373 meV, though the levels' orbitals weren't examined.", "Without the coupling, the conduction edge isn't a threefold level that lies clear of the other bands, so it gets no split-off energy.", "Spins at the valence edge: the band's two branches lie within 1 meV of each other. Near Γ they have no splitting that is linear in k, or one with a coefficient under 0.05 eV Å. The fit gives about 0.007, which is too small to be resolved here.", "Spins at the conduction edge: the band's two branches lie within 1 meV of each other. Near Γ they have no splitting that is linear in k, or one with a coefficient under 0.05 eV Å. The fit gives about 0.024, which is too small to be resolved here."]}, "run_times": {"this_property": ["r²SCAN+SOC single point with band energies (6 atoms, 100 k-points, with a search for the band edges over many further k-points): 19 s on 16 vCPUs (AMD EPYC)."]}}